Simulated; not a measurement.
{"formula": "Cu3Co3Te2O16", "space_group": "P1", "property": "effective masses", "method": {"name": "r²SCAN+U without spin–orbit coupling or phonons, as the bare bands' conductivity masses, averaged over each edge's carriers at 300 K", "program": "The DFT code and BoltzTraP2 26.3.1", "known_error": "We have no test on magnets, whose masses depend strongly on the functional and the U."}, "notes": ["A carrier's mass is the harmonic mean over directions.", "The distance to the next band is the least at one k-point, among the states within 0.1 eV of the edge.", "The moments are held in their order, which a real crystal may have lost at 300 K. Another order, even of nearly the same energy, can halve or double a heavy mass.", "Values are capped at 50 mₑ. A heavier mass is only rough, and the interpolation's noise can make it far too light.", "These masses can depend strongly on the U, and with the same U two codes differed by a quarter in one of our tests. Real carriers in such a crystal may hop as small polarons, which are left out.", "The remaining notes are on the crystal's structure and ground state.", "r²SCAN binds monovalent Cu in oxides too weakly against divalent Cu and the metal, by about 0.1 eV for each Cu atom in our test against measurement. So it makes Cu₂O unstable against CuO and Cu, though the real one is stable.", "r²SCAN+U can choose the wrong magnetic order, or give one to a crystal that really has none."], "caution": "Some of these results are doubtful; see the notes after them.", "values": {"electron_mass_mₑ": 2.6, "electron_masses_by_direction_mₑ": {"at 4° from [110]": 1.0, "at 3° from [1−10]": 5.7, "along c": "over 50"}, "electron_density_of_states_mass_mₑ": 3.8, "effective_density_of_conduction_states_at_300_K_per_cm3": 1.9e+20, "distance_to_the_next_conduction_band_of_its_spin_eV": 0.02, "hole_mass_mₑ": 2.5, "hole_masses_by_direction_mₑ": {"at 5° from [1−10]": 1.1, "at 4° from [110]": 4.1, "along c": 39}, "hole_density_of_states_mass_mₑ": 3.4, "effective_density_of_valence_states_at_300_K_per_cm3": 1.6e+20, "distance_to_the_next_valence_band_of_its_spin_eV": 0.18}, "structure": {"cell": {"a": 5.684, "b": 5.711, "c": 8.985, "alpha": 91.24, "beta": 89.73, "gamma": 119.94}, "sites": [["Cu", "1a", 0, 0, 0], ["Cu", "1a", 0.1661, 0.8301, 0.4998], ["Cu", "1a", 0.6598, 0.8286, 0.4973], ["Co", "1a", 0.493, 0.4916, 0.9971], ["Co", "1a", 0.6621, 0.3238, 0.4977], ["Co", "1a", 1.0003, 0.4924, -0.0024], ["Te", "1a", 0.1679, 0.33, 0.7226], ["Te", "1a", 0.4995, 0.0014, 0.22], ["O", "1a", 0.1621, 0.8279, 0.1157], ["O", "1a", 0.1708, 0.3397, 0.0995], ["O", "1a", 0.3153, 0.6266, 0.8752], ["O", "1a", 0.3225, 0.186, 0.8697], ["O", "1a", 0.3412, 0.6992, 0.3644], ["O", "1a", 0.3563, 0.1595, 0.3693], ["O", "1a", 0.5014, 0.495, 0.6173], ["O", "1a", 0.493, 0.0058, 0.6007], ["O", "1a", 0.6635, 0.8243, 0.1183], ["O", "1a", 0.666, 0.3331, 0.1135], ["O", "1a", 0.7971, 0.1528, 0.369], ["O", "1a", 0.8342, 0.65, 0.4014], ["O", "1a", 0.826, 0.6516, 0.9049], ["O", "1a", 0.8662, 0.1848, 0.8704], ["O", "1a", 0.9928, 0.4899, 0.6195], ["O", "1a", 0.997, 0.9911, 0.6183]], "relaxed_in": "r²SCAN+U (U = 2.3 eV on Co)", "starting_structure": "a calculated one from the Materials Project"}, "ground_state": {"method": "r²SCAN+U", "program": "dft", "energy_above_hull_meV_per_atom": 115, "magnetic_order": "antiferromagnetic"}, "notes_on_the_results": {"notes": ["Electrons: 1.02 mₑ at 4° from [110], 5.66 at 3° from [1−10] and 63 along c, with a harmonic mean of 2.56. Their density-of-states mass, with all bands and valleys, is 3.83 mₑ. At the edge's own wavevector, the next band of its spin lies 0.10 eV higher. Among the states within 0.1 eV of the edge, that vertical distance falls to about 0.02 eV.", "The gap of these bands, 0.14 eV, is well under HSE06's, 1.52, but HSE06 can overstate the gaps of such compounds, so either may be the nearer.", "The magnetic cell is twice as large as the crystal's primitive cell. That folds the bands, so the next band can be the same one, brought from another wavevector.", "The remaining notes are on the crystal's structure and ground state.", "One compound that might be among its lowest competing phases, Cu₅Co₁₉O₃₂ (structure by analogy, space group R3m, with 56 atoms in its primitive cell), went uncalculated, so the energy above the hull may be too low.", "The ground state's band edges weren't searched for again with spin–orbit coupling, so its gap with that may be too wide.", "The crystal has moments on Cu, which has no U, and in our tests on such compounds so narrow a gap in r²SCAN+U was typically a seventh of HSE06's."]}, "run_times": {"this_property": ["r²SCAN+U single point with band energies, 9 runs (48 atoms, 84 k-points, spin-polarised): from 3.0 min (bands at 61 k-points) to 6.0 min (bands at 160 k-points) on 16 vCPUs (AMD EPYC), summing to 46 min.", "BoltzTraP2, band interpolation and Boltzmann transport (48 atoms, 14 bands, 581 irreducible k-points): 10 s on 4 vCPUs (AMD EPYC).", "Together these used 12 vCPU-hours."]}}